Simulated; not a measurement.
{"formula": "Co3S4", "space_group": "Fd-3m", "property": "relaxed structure and ground state", "method": {"name": "MS2", "program": "VASP 6.6.1", "in_general": "The crystal is relaxed with density functional theory in VASP, a plane-wave PAW code, using MS2, a meta-GGA functional, with spin. DFT starts from a learned potential's guess (PET-MAD or PET-OMat) where that lies near the starting structure, and from the starting structure too where the guess goes far. A few collinear magnetic orders are tried wherever a moment survives, and the relaxation keeps the starting symmetry unless such an order lowers it. All this is at 0 K, for perfectly ordered crystals, without zero-point energy, spin–orbit coupling, a Hubbard U or long-range dispersion forces. VASP gives the energies, forces and stresses, and our own optimiser moves the atoms and the cell, with the stress corrected for the finite cutoff. In our tests, runs on one structure settled in states up to 0.17 eV per atom apart, and volumes were up to 8% too small."}, "values": {"volume_Å3_per_atom": 15.41, "density_g_per_cm3": 4.7, "formation_energy_eV_per_atom": -0.602, "band_gap_eV": 0.93, "least_direct_gap_eV": 1.17, "magnetic_order": "antiferromagnetic", "net_spin_moment_μB_per_formula_unit": 0.0, "largest_atomic_spin_moment_μB": 2.14}, "structure": {"origin_choice": 2, "cell": {"a": 9.521}, "sites": [["Co", "8a", 0.125, 0.125, 0.125], ["Co", "16d", 0.5, 0.5, 0.5], ["S", "32e", 0.2626, 0.2626, 0.2626]], "relaxed_in": "MS2", "starting_structure": "a measured one from the Crystallography Open Database", "before_relaxation": {"space_group": "Fd-3m", "origin_choice": 2, "cell": {"a": 9.401}, "sites": [["Co", "8a", 0.125, 0.125, 0.125], ["Co", "16d", 0.5, 0.5, 0.5], ["S", "32e", 0.26, 0.26, 0.26]]}}, "measured": ["Measured at an unlisted temperature: a = 9.401 Å (Lundqvist and Westgren, Zeitschrift für anorganische und allgemeine Chemie, 1938; COD 1011005). Cells that old were often given in kX units, and so may be 0.2% too short. The relaxed volume is 3.9% larger. In the measured cell, the relaxed fractional coordinates put every atom within 0.05 Å of its measured place."], "notes_on_the_results": {"notes": ["Relaxed Co₃S₄: space group Fd-3m, 14 atoms in the primitive cell, 15.41 Å³ per atom, 4.70 g/cm³", "Neighbours: Co1 has 4 S at 2.27 Å [CoS₄ tetrahedron]. Co2 has 6 S at 2.27 Å [CoS₆ octahedron, angles 84 to 96°]. S has 4 Co at 2.27 Å. The shortest Co–Co distance is 3.37 Å.", "Formation energy: −0.602 eV per atom, from ferromagnetic fcc Co (space group Fm-3m, not its usual form) and orthorhombic S₈ (space group Fddd).", "Magnetism: antiferromagnetic, with no net moment. Spins are opposed in all of the Co1–Co1 pairs at 4.12 Å. The spins form alternating (100) layers, 2.4 Å apart. The moments within atomic spheres, whose radii are about 0.4 of each atom's shortest bond and so grow with it, are Co1 ±2.14 μB.", "This is the lowest state found from 11 collinear starts. On the structure relaxed from parallel spins, rougher runs with fewer k-points give the states these energies in meV per magnetic atom, by the share of Co1–Co1 pairs that are opposed: this order (all at 4.13 Å), −71; 3/4 at 4.13 Å, −57; half at 4.13 Å, −50; 1/4 at 4.13 Å, −25; parallel, 0. With each relaxed and with the full k-points, this state lies 76 meV per magnetic atom below parallel spins. The list leaves out the state without moments, which lies at +1243. The atoms that count as magnetic here are 1/3 of the Co.", "Band gap (MS2): 0.93 eV, indirect, from a point near k = (0.42, 0.42, 0.02) to a point near k = (1, 0.08, 0). The least direct gap is 1.17 eV, at a point near k = (1, 0.25, 0). Here k is in the reciprocal axes of the conventional cell."]}, "run_times": {"this_calculation": ["VASP, MS2 single point, 7 runs (14 atoms, light settings): from 4.1 min (4×4×4 k-mesh) to 3.5 h (5×5×5 k-mesh, spin-polarised) on 4 vCPUs, summing to 7.0 h.", "VASP, MS2 single point, 8 runs (spin-polarised): from 5.7 min to 16 min (both of those: 14 atoms, 5×5×5 k-mesh, light settings) on 16 vCPUs, summing to 78 min.", "The learned potential PET-OMat, finite-difference Hessian to precondition DFT's relaxation, 2 runs (14 atoms): 10 to 12 s each on 4 vCPUs (AMD EPYC).", "VASP, MS2 relaxation, 2 runs (14 atoms, spin-polarised, 5 steps): 17 min (4×4×4 k-mesh) and 19 min (5×5×5 k-mesh) on 16 vCPUs (AMD EPYC).", "VASP, MS2 single point with band energies (14 atoms, 5×5×5 k-mesh, bands at 72 k-points, spin-polarised): 19 min on 16 vCPUs (AMD EPYC).", "Together these used 64 vCPU-hours."]}}